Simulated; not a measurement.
{"formula": "LiTlY2S4", "space_group": "Cmcm", "property": "Bader charges", "method": {"name": "r²SCAN, with Bader's analysis of the density", "program": "our DFT code", "known_error": "In our tests on over 100 crystals, our DFT code's and VASP's mean charges of an element differed by 0.01 e in the median, and by about 0.3 e at most, in perchlorates, where our DFT code's match a calculation with all the electrons."}, "notes": ["A Bader charge is not an oxidation state: in a salt it's usually smaller, and in an alloy it also counts how the atoms share the space.", "Our own script averages the atoms' charges, and gives any maximum of the density on a bond between two like atoms of a non-metal or metalloid to those atoms.", "The values leave out spin–orbit coupling.", "The remaining notes are on the crystal's structure and ground state.", "The gap in r²SCAN is typically 20 to 30% too narrow, by our tests."], "structure": {"cell": {"a": 4.011, "b": 13.414, "c": 14.012}, "sites": [["Li", "4c", 0, 0.1736, 0.25], ["Tl", "4c", 0, 0.8994, 0.25], ["Y", "8f", 0, 0.3655, 0.5606], ["S", "4a", 0, 0, 0], ["S", "4c", 0, 0.5777, 0.25], ["S", "8f", 0, 0.2624, 0.1061]], "relaxed_in": "r²SCAN", "starting_structure": "a calculated one from the Alexandria database"}, "values": {"mean_charges_e": {"Li": 0.87, "Tl": 0.65, "Y": 2.04, "S": -1.4}, "mean_basin_volumes_Å3": {"Li": 3.2, "Tl": 29.8, "Y": 14.7, "S": 31.5}}, "ground_state": {"method": "r²SCAN", "program": "our DFT code", "energy_above_hull_meV_per_atom": 26, "magnetic_order": "none"}, "run_times": {"this_property": ["Our DFT code, r²SCAN single point with Bader charges (16 atoms, 96 k-points): 28 s on 4 vCPUs (Intel Xeon)."]}}